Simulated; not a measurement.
{"series": "W(110) | about 3 O atoms per nm² | another conductor", "what_changes": "that conductor, and with it the match of the lattices", "about": "These values are gathered from the members' own records, and the series may have further members that aren't given here. A pair of members is compared in the methods that have both. The methods disagree on it if two put it in opposite orders, each by more than any stated margin, and it's otherwise too close to tell if one is within that margin. Signs are counted likewise. A percentage is null where the mean size is within the margin. Agreement between methods doesn't show that they're right.", "quantities": [{"quantity": "the specific resistance at 300 K, in fΩ m²", "methods_and_checks": ["Landauer transmission at zero bias between perfect leads, by plane-wave DFT, with every method on one structure. The value is 1/G − (1/G₁ + 1/G₂)/2, where G₁ and G₂ are the ballistic conductances of the two leads alone. A join with foreign atoms is in the lowest form that was found with the conductors' faces free to rearrange, and not as a process would leave it. Leads of one conductor are aligned or twinned, so their clean join has no ordinary grain boundary and little or no resistance, whereas two conductors' has its own. Its values can differ twofold between nearly tied forms, or between repeats. This method missed its lab check. On sharp joins of 27 pairs of elemental metals, the main method differed from the resistances measured in cold, mostly sputtered multilayers by a factor of 1.8 on average, with 16 too high, and several off by over threefold. A magnet counted by a quarter of the sum of its two spins' resistances. Without the 4 pairs that mix most in those samples the mean factor was 1.6. Where two pairs' measurements differ by over 75%, it ordered them rightly 83% of the time. Through a layer of h-BN it was many orders of magnitude under the one measurement, whose transferred sheet may not have been in clean contact. We found no usable measurement for a conducting liner, a residue or a compound's join."], "members": [{"member": "Cu(111)", "note": "It has 3.0 per nm². 14:18 cells of W:Cu, with their closest rows 6° apart and strains of up to 1.3%. From the bottom up, the repeat's layers of atoms around the O are 14 W / 14 W / 3 O / 13 Cu / 18 Cu, with 2.2, 1.2, 0.9 and 2.0 Å between their mean heights. The plane there that the fewest bonds between the leads' atoms cross has 107% as many as in the lower crystal, counting a bond as fading from 2.82 to 3.15 Å. Other forms, in r²SCAN: 1.75 (0.01 J/m² higher) and 1.73 (0.02 J/m² higher).", "r²SCAN": 1.73, "PBEsol": 1.59, "LAK": 1.99, "PBEsol+SOC": 1.82}, {"member": "Mo(110)", "note": "It has 3.5 per nm². 8:8 cells of Mo:W, with their closest rows 0° apart and strains of up to 0.3%. From the bottom up, the repeat's layers of atoms around the O are 8 Mo / 7 Mo + 2 O / 8 W, with 2.2 and 2.2 Å between their mean heights. The plane there that the fewest bonds between the leads' atoms cross has 93% as many as in the lower crystal, counting a bond as fading from 2.82 to 3.15 Å. Other forms, in r²SCAN: 0.637 (0.00 J/m² higher) and 0.817 (0.08 J/m² higher).", "r²SCAN": 0.624, "PBEsol": 0.564, "LAK": 0.745, "PBEsol+SOC": 0.705}, {"member": "W(110)", "note": "It has 3.5 per nm². From the bottom up, the repeat's layers of atoms around the O are 8 W / 8 W / 1 O / 7 W / 1 O / 8 W / 8 W, with 2.2, 1.3, 0.9, 0.9, 1.3 and 2.2 Å between their mean heights. The plane there that the fewest bonds between the leads' atoms cross has 93% as many as in the lower crystal, counting a bond as fading from 2.83 to 3.16 Å. Other forms, in r²SCAN: 0.504 (0.06 J/m² higher).", "r²SCAN": 0.577, "PBEsol": 0.526, "LAK": 0.629, "PBEsol+SOC": 0.673}], "agreement": {"margin": 0.02, "all methods": {"on_each_member's_sign": {"agree": 3, "disagree": 0}, "on_each_pair's_order": {"agree": 3, "disagree": 0}}, "PBEsol against r²SCAN": {"on_each_member's_sign": {"agree": 3, "disagree": 0}, "on_each_pair's_order": {"agree": 3, "disagree": 0}, "mean_difference": -0.0837, "mean_absolute_difference_as_percent_of_the_mean_size": 8.6, "mean_absolute_difference_in_changes_between_members_as_percent_of_their_mean_size": 7.7}, "LAK against r²SCAN": {"on_each_member's_sign": {"agree": 3, "disagree": 0}, "on_each_pair's_order": {"agree": 3, "disagree": 0}, "mean_difference": 0.144, "mean_absolute_difference_as_percent_of_the_mean_size": 14.8, "mean_absolute_difference_in_changes_between_members_as_percent_of_their_mean_size": 18.0}, "PBEsol+SOC against r²SCAN": {"on_each_member's_sign": {"agree": 3, "disagree": 0}, "on_each_pair's_order": {"agree": 3, "disagree": 0}, "mean_difference": 0.089, "mean_absolute_difference_as_percent_of_the_mean_size": 9.1, "mean_absolute_difference_in_changes_between_members_as_percent_of_their_mean_size": 1.3}}}, {"quantity": "the least work of separation that was found, with the foreign atoms free to take either face, in J/m²", "methods_and_checks": ["Plane-wave DFT, at 0 K, with the other methods as single points. A join with foreign atoms is in the lowest form that was found with the conductors' faces free to rearrange, and not as a process would leave it. Leads of one conductor are aligned or twinned, so their clean join has no ordinary grain boundary and little or no resistance, whereas two conductors' has its own. Its values can differ twofold between nearly tied forms, or between repeats. The work of separation is the least that was found for a cut at the join, with the foreign atoms free to take any place on either face, so a fast crack may need more. The leads' atoms only relax after each such move, though that can rebuild a face. None comes from or goes to the bulk on parting, so the faces keep any vacancies of the join. Works of adhesion missed our lab check, on 12 similar pairs, nearly all with Cu. Clean cells at 0 K differed from the measurements, most of which were made hot, by 99% of their size on average (10 too high)."], "members": [{"member": "Cu(111)", "note": "It has 3.0 per nm². 14:18 cells of W:Cu, with their closest rows 6° apart and strains of up to 1.3%. From the bottom up, the repeat's layers of atoms around the O are 14 W / 14 W / 3 O / 13 Cu / 18 Cu, with 2.2, 1.2, 0.9 and 2.0 Å between their mean heights. The plane there that the fewest bonds between the leads' atoms cross has 107% as many as in the lower crystal, counting a bond as fading from 2.82 to 3.15 Å.", "r²SCAN": 2.67, "PBEsol": 2.76, "RPBE": 1.84}, {"member": "Mo(110)", "note": "It has 3.5 per nm². 8:8 cells of Mo:W, with their closest rows 0° apart and strains of up to 0.3%. From the bottom up, the repeat's layers of atoms around the O are 8 Mo / 7 Mo + 2 O / 8 W, with 2.2 and 2.2 Å between their mean heights. The plane there that the fewest bonds between the leads' atoms cross has 93% as many as in the lower crystal, counting a bond as fading from 2.82 to 3.15 Å.", "r²SCAN": 4.66, "PBEsol": 4.89, "RPBE": 3.86}, {"member": "W(110)", "note": "It has 3.5 per nm². From the bottom up, the repeat's layers of atoms around the O are 8 W / 8 W / 1 O / 7 W / 1 O / 8 W / 8 W, with 2.2, 1.3, 0.9, 0.9, 1.3 and 2.2 Å between their mean heights. The plane there that the fewest bonds between the leads' atoms cross has 93% as many as in the lower crystal, counting a bond as fading from 2.83 to 3.16 Å. On parting, 1 W of the leads moved by over 1 Å (up to 2.7), and the work includes whatever that rebuilding gains.", "r²SCAN": 5.27, "PBEsol": 5.45, "RPBE": 4.43}], "agreement": {"margin": 0.05, "all methods": {"on_each_member's_sign": {"agree": 3, "disagree": 0}, "on_each_pair's_order": {"agree": 3, "disagree": 0}}, "PBEsol against r²SCAN": {"on_each_member's_sign": {"agree": 3, "disagree": 0}, "on_each_pair's_order": {"agree": 3, "disagree": 0}, "mean_difference": 0.167, "mean_absolute_difference_as_percent_of_the_mean_size": 4.0, "mean_absolute_difference_in_changes_between_members_as_percent_of_their_mean_size": 5.4}, "RPBE against r²SCAN": {"on_each_member's_sign": {"agree": 3, "disagree": 0}, "on_each_pair's_order": {"agree": 3, "disagree": 0}, "mean_difference": -0.823, "mean_absolute_difference_as_percent_of_the_mean_size": 19.6, "mean_absolute_difference_in_changes_between_members_as_percent_of_their_mean_size": 1.5}}}]}